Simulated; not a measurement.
{"step": "CHCHCH* → CHCHC* + H*", "face": "Rh(100)", "about": "Part of a network of reactions for the thermal atomic layer deposition of Rh on itself. The slab was cut from the crystal at rev-vdW-DF2's lattice (a = 3.811 Å), and is 7.6 Å thick, with its lowest 60% of atoms held. In rev-vdW-DF2 its surface energy is 14% above that of the lowest face that was tried, (111). In rev-vdW-DF2's tests of this slab with Cl, CO and an adatom, a finer k-mesh than the energies' moved an energy of adsorption by up to 0.01 eV (0.6%), a wider cell (where the site was the same) by 0.007 eV (0.4%), and more held layers by 0.02 eV (1.1%), where the percentages are of those energies' mean size.", "method": "Plane-wave PAW DFT in our DFT code. rev-vdW-DF2 made the structures and vibrations, from starts that learned potentials proposed, and r²SCAN+rVV10, optB88-vdW and RPBE are single points on those structures. optB88-vdW is close kin to rev-vdW-DF2, so their agreement shows little, and RPBE has no dispersion, so it binds large fragments too weakly. A star marks what is adsorbed. Each fragment is alone in its cell on a clean face, where a film that grows is crowded and rough. Energies are electronic, with no zero-point energy unless they say so. The slab is Rh80, with its lowest 48 atoms held, in a cell of 1.16 nm² by 22.5 Å, with a dipole correction. Its k-mesh is 2×2 shifted for structures and 3×3 for energies, which are extrapolated from a Gaussian smearing of 0.2 eV. Each energy had a search for lower electronic states. rev-vdW-DF2's also tested for a magnet, and the other methods have spin only where it found one. Wavenumbers are with the slab held still, so by the reduced mass the stretch of a bond to one of its atoms is too low, by up to about half where that atom is much the lighter. Reactants and products are each at their lowest found, and apart, from runs that aren't among those timed here. Atoms count as bonded within 1.22 times the sum of their covalent radii plus 0.1 Å, and hollows of different stacking aren't told apart.", "search": "The learned potential PET-MAD began 18 scans and 40 guesses with the bonds half made, and refined the lowest, which it also tried at 24 other places. Another learned potential climbed from 32 copies of the lowest tops. DFT tried 2 of the lowest paths, and a lower one may exist. Moves between sites and conformers are taken to be faster than the step. One calculator jumped between all these structures, which is the likely cause of any warning on its trajectory's energy.", "known_errors": ["Against 15 barriers of small molecules on Ru, Rh, Ir and NiAl, derived from measurements (three are those of functionals that match molecular beams, one of them RPBE), the mean absolute error was 0.41 eV (46% of the mean size) in rev-vdW-DF2, 0.50 (55%) in r²SCAN+rVV10, 0.35 (39%) in optB88-vdW and 0.16 (18%) in RPBE. On average rev-vdW-DF2 put the 7 from the gas 0.56 eV (77%) too low, the 5 splittings on the surface 0.29 eV (31%) too low and the 3 recombinations 0.28 eV (22%) too high. In rev-vdW-DF2, 29 differences between them of over 0.2 eV (0.87 on average) were 58% off, and 86% had the right sign. So rev-vdW-DF2 missed our pass mark (0.2 eV and 25%, with differences under 50% off and 85% right in sign). RPBE met it. Trends between faces are barely tested. No measured case had a halogen, a precursor or a large ligand, or was on Mo or a silicide.", "A random 162 steps were searched again on PET-MAD alone, about three times as hard and from another seed. In rev-vdW-DF2 its top was over 0.1 eV lower (about 14% of a typical barrier) in 24, and that much higher in 11. Only 10 of the lower ones were converged saddles that lead to the products, and those were at most 0.5 eV lower.", "As a test of the program alone, VASP made r²SCAN+rVV10 single points on the same structures for 1099 steps of smaller fragments without spin. Its barriers differed from our DFT code's by a mean 0.004 eV (0.6% of their mean size), and by at most 0.03."], "outcome": "The top is a saddle that was converged on DFT's forces, with a negative curvature along its mode. DFT relaxations from its two sides gave the structures before and after it. Those could stop at 0.05 eV/Å, so either may be a shelf and no true minimum.", "top_above_the_reactants_eV": {"rev-vdW-DF2": 0.86, "r²SCAN+rVV10": 0.82, "optB88-vdW": 0.95, "RPBE": 0.91, "range": "0.13 eV, 15% of their mean size (0.13 eV without RPBE)"}, "reaction_energy_eV": {"rev-vdW-DF2": 0.27, "r²SCAN+rVV10": 0.18, "optB88-vdW": 0.36, "RPBE": 0.33, "range": "0.18 eV, 63% of their mean size (0.18 eV without RPBE)", "signs": "agree"}, "rates": {"about": "By transition-state theory, at kT/h over the highest in free energy of the top and the two sides, with no tunnelling, diffusion or count of equivalent paths. Where two fragments meet, a constant is per site, and is to be multiplied by both coverages. The adsorbate's atoms vibrate harmonically on a rigid slab, with imaginary modes and those under 50 cm⁻¹ raised to that, which understates the entropy of what is loosely bound.", "°C": [200, 300, 400], "forward": {"rev-vdW-DF2_zero_point_change_to_the_top_eV": -0.14, "rev-vdW-DF2_prefactor_over_the_top_at_300_°C_per_s": "8.4e+12", "log10_rate_constant_per_s": {"rev-vdW-DF2": [5.2, 6.6, 7.6], "r²SCAN+rVV10": [5.7, 7.0, 7.9], "optB88-vdW": [4.2, 5.8, 6.9], "RPBE": [4.7, 6.2, 7.2], "range": [1.5, 1.2, 1.0], "range_without_RPBE": [1.5, 1.2, 1.0]}}, "backward": {"rev-vdW-DF2_zero_point_change_to_the_top_eV": 0.0, "rev-vdW-DF2_prefactor_over_the_top_at_300_°C_per_s": "4.8e+12", "log10_rate_constant_per_s": {"rev-vdW-DF2": [6.3, 7.4, 8.2], "r²SCAN+rVV10": [5.8, 7.0, 7.9], "optB88-vdW": [6.3, 7.4, 8.2], "RPBE": [6.4, 7.5, 8.3], "range": [0.6, 0.5, 0.4], "range_without_RPBE": [0.5, 0.4, 0.3]}}}, "in_rev-vdW-DF2": {"apart": {"CHCHCH*": "C to 2 Rh (×2)", "CHCHC*": "C to 3 Rh; C to 1 Rh; C to 2 Rh", "H*": "H to 2 Rh"}, "along_the_path": {"before": {"eV_against_the_top_on_the_structures_mesh": -0.82, "parting_C1–H2_Å": 1.1, "bonded": "C to 2 Rh (×2)"}, "top": {"eV_against_the_top_on_the_structures_mesh": 0.0, "parting_C1–H2_Å": 1.56, "bonded": "C to 3 Rh; H to 1 Rh; C to 1 Rh; C to 2 Rh"}, "after": {"eV_against_the_top_on_the_structures_mesh": -0.59, "parting_C1–H2_Å": 2.85, "bonded": "C to 3 Rh; H to 2 Rh; C to 1 Rh; C to 2 Rh"}}, "at_the_top": {"bonds_to_the_slab_Å": {"C1–Rh(s)": [1.95, 1.99, 2.34], "H2–Rh(s)": [1.63], "C3–Rh(s)": [2.2], "C5–Rh(s)": [2.0, 2.18]}, "own_bonds_Å": {"C1–C3": 1.44, "C3–H4": 1.1, "C3–C5": 1.42, "C5–H6": 1.1}, "bader_charge_e": -0.44, "bader_charges_e": {"C1": -0.3, "H2": -0.0, "C3": -0.05, "H4": 0.07, "C5": -0.22, "H6": 0.06}, "work_function_eV": {"clean": 5.37, "with_it": 4.97}, "d_band_centre_of_the_bonded_atoms_when_clean_eV": -1.69, "largest_move_of_a_slab_atom_Å": 0.26, "wavenumbers_cm-1": "743i 166 262 325 374 394 497 531 643 745 845 1007 1132 1204 1318 1843 3010 3026", "structure_Å": "C1 0.00 0.00 1.19; H2 -0.96 -1.09 1.76; C3 -0.19 1.12 2.07; H4 -0.80 1.05 2.98; C5 0.45 2.31 1.63; H6 0.44 3.21 2.25; Rh(s) -1.27 -1.06 0.16; Rh(s) -1.10 1.80 0.19; Rh(s) 1.48 -0.80 0.13; Rh(s) 1.64 1.91 0.07"}}, "run_times": ["a search for a fragment's poses with the learned potential PET-MAD (86 atoms): 551 s on 16 vCPUs (AMD EPYC).", "a search for a step's saddles with the learned potential PET-MAD (86 atoms): 396 s on 16 vCPUs (Intel Xeon).", "rev-vdW-DF2 search for a saddle and its ends in our DFT code, with the learned potential PET-MAD choosing the steps (86 atoms): 1,491 s on 16 vCPUs (Intel Xeon).", "rev-vdW-DF2 relaxation of a slab in our DFT code (80 atoms): 67 s on 16 vCPUs (Intel Xeon).", "rev-vdW-DF2 single point on a slab in our DFT code, with a search for lower electronic states, 3 runs (80 to 86 atoms): 26 to 531 s each on 16 vCPUs (AMD EPYC).", "r²SCAN+rVV10 single point on a slab in our DFT code, with a search for lower electronic states, 2 runs (80 to 86 atoms): 309 to 564 s each on 16 vCPUs (Intel Xeon).", "optB88-vdW single point on a slab in our DFT code, with a search for lower electronic states, 2 runs (80 to 86 atoms): 83 to 98 s each on 16 vCPUs (AMD EPYC, Intel Xeon).", "RPBE single point on a slab in our DFT code, with a search for lower electronic states, 2 runs (80 to 86 atoms): 41 to 49 s each on 16 vCPUs (AMD EPYC, Intel Xeon).", "searches for saddles and their ends with a learned potential, and not DFT (86 atoms): 24 s on one shared H100.", "rev-vdW-DF2 force constants of an adsorbate by finite differences in our DFT code (86 atoms): 2,103 s on 16 vCPUs (Intel Xeon)."]}